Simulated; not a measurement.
{"formula": "CsAuBr3", "space_group": "I4/mmm", "property": "an insulator's optical gap, which is its quasiparticle gap less the exciton's binding", "method": {"name": "G₀W₀ with the Wannier–Mott model, starting from the crystal as relaxed in r²SCAN+rVV10", "program": "dft", "as_run": ["Optical gap by G₀W₀, with the Wannier–Mott model in place of the Bethe–Salpeter equation, in the DFT code, from r²SCAN's states on its structure from r²SCAN+rVV10. Spin–orbit coupling, phonons and the ions' screening are left out."], "by_quantity": ["optical gap: G₀W₀ and the Wannier–Mott model, for the lowest exciton, which may be dark or indirect; estimated for the indirect exciton, with the direct one at 0.93 eV, and with the binding by the Wannier–Mott model"], "in_general": "The lowest singlet exciton's binding energy is taken off G₀W₀'s gap from r²SCAN. Spin–orbit coupling, phonons and the ions' screening are left out. The result missed 45 measured optical gaps above 3 eV by 0.4 eV on average, against HSE06's 0.8. It averaged 0.3 eV too low above 5 eV. Those tests extrapolated the basis, where this calculation takes the DFT code's correction for it, and their errors needn't hold where compact d or f levels form a band edge. The DFT code calculates the quasiparticle levels and solves the equation. Our own scripts extrapolate both in k-points, apply the DFT code's correction for the incomplete basis, subtract the binding from the gap, and solve the Wannier–Mott model for an exciton that is too wide.", "caveats": ["No parameter was fitted to measurement, but r²SCAN is G₀W₀'s usual start here because it came nearest to measured gaps in tests, which may have included this crystal."]}, "notes": ["Optical gap by G₀W₀, with the Wannier–Mott model in place of the Bethe–Salpeter equation, in the DFT code, from r²SCAN's states on its structure from r²SCAN+rVV10. Spin–orbit coupling, phonons and the ions' screening are left out."], "caution": "Some of these results are doubtful; see the notes after them.", "structure": {"cell": {"a": 7.677, "c": 11.26}, "sites": [["Cs", "4d", 0, 0.5, 0.25], ["Au", "2a", 0, 0, 0], ["Au", "2b", 0, 0, 0.5], ["Br", "4e", 0, 0, 0.2174], ["Br", "8h", 0.2704, 0.2704, 0]], "relaxed_in": "r²SCAN+rVV10", "starting_structure": "a calculated one from the Materials Project"}, "values": {"optical_gap_by_G₀W₀_and_the_Wannier–Mott_model_in_eV": "0.88 (estimated for the indirect exciton, with the direct one at 0.93 eV, and with the binding by the Wannier–Mott model)", "energy_of_the_lowest_direct_exciton_by_G₀W₀_and_the_Wannier–Mott_model_in_eV": 0.93, "excess_of_the_least_direct_gap_over_the_band_gap_by_G₀W₀_before_the_exciton_in_eV": 0.05, "binding_energy_of_the_exciton_that_the_optical_gap_counts_in_eV": "0.02 (by the Wannier–Mott model)", "band_gap_by_G₀W₀_before_the_exciton_in_eV": 0.9, "is_found_to_have_a_dark_or_weak_lowest_exciton_with_no_bright_line_within_0.4_eV_(counted_as_no_if_its_brightness_isn't_calculated)": false}, "notes_on_the_results": {"notes": ["Band gap by G₀W₀: 0.90 eV, indirect, from a point near k = (0.4, 0, 0) to a point near k = (0.5, 0, 0.21). At their nearest, the two edges' k-points lie 0.14 Å⁻¹ apart. The least direct gap is 0.95 eV, at a point near k = (0.45, 0, 0.03). Here k is in the reciprocal axes of the conventional cell.", "The bands' curvature at r²SCAN's least direct gap suggests, by its mean over directions, an exciton with a radius of 61 Å, too wide for the equation's k-meshes, so the equation wasn't tried. The Wannier–Mott model stands in, with r²SCAN's masses and an electronic permittivity of 12.51 by perturbation theory. It gives a binding energy of 0.02 eV. The model is solved variationally, with a hydrogen-like orbit that has its own radius along each axis, since a mean over directions would bind this exciton too weakly. The exciton's brightness isn't calculated.", "Optical gap: 0.88 eV, with a numerical error of about 0.26 eV. That error's share from the basis isn't measured for this crystal, but is taken as 40% of G₀W₀'s correction for it, and at least 0.25 eV. The optical gap is an estimate of the indirect exciton's energy. Only the direct exciton is calculated, which lies at 0.93 eV, and the indirect one is taken to be bound as strongly. Light makes an indirect exciton only with a phonon, so absorption begins weakly.", "The compact d levels of Au converge very slowly with the basis in GW, so where they form a band edge, the gap rests on the DFT code's correction for that basis, and may be off by a few tenths of an eV. But its accuracy isn't established for Au, where the error may be larger. Spin–orbit coupling changes r²SCAN's gap by under 0.02 eV, which isn't included."], "on_the_method": {"caveats": ["The bands' curvature at r²SCAN's least direct gap suggests, by its mean over directions, an exciton with a radius of 61 Å, too wide for the equation's k-meshes, so the equation wasn't tried. The Wannier–Mott model stands in, with r²SCAN's masses and an electronic permittivity of 12.51 by perturbation theory. It gives a binding energy of 0.02 eV.", "The optical gap is an estimate of the indirect exciton's energy.", "The compact d levels of Au converge very slowly with the basis in GW, so where they form a band edge, the gap rests on the DFT code's correction for that basis, and may be off by a few tenths of an eV. But its accuracy isn't established for Au, where the error may be larger."], "uncertainty_of_the_calculation": {"optical gap": "0.26 eV"}}}, "run_times": {"this_calculation": ["G₀W₀@r²SCAN quasiparticle energies with their ground state (10 atoms, 16 k-points, 803 bands, 100 eV screening cutoff): 26 s on 4 vCPUs (AMD EPYC).", "G₀W₀@r²SCAN quasiparticle energies with their ground state, 2 runs (10 atoms, 803 bands, 100 eV screening cutoff): 18 s (3×3×3 k-mesh) and 2.2 min (4×4×4 k-mesh) on 16 vCPUs.", "G₀W₀@r²SCAN quasiparticle energies with their ground state (10 atoms, 128 k-points, 803 bands, 100 eV screening cutoff): 34 s on 60 vCPUs (AMD EPYC).", "r²SCAN+rVV10 single point with band energies, 2 runs (10 atoms, 75 k-points): 7 s (bands at 11 k-points) and 9 s (bands at 13 k-points) on 4 vCPUs (AMD EPYC).", "G₀W₀@r²SCAN quasiparticle energies without the basis correction, with their ground state (10 atoms, 128 k-points, 803 bands, 100 eV screening cutoff): 4.2 min on 16 vCPUs (Intel Xeon).", "G₀W₀@r²SCAN quasiparticle energies with the basis correction, with their ground state (10 atoms, 128 k-points, 435 bands, 100 eV screening cutoff): 3.3 min on 16 vCPUs (Intel Xeon).", "r²SCAN single point, 2 runs (10 atoms): 5 s (3×3×3 k-mesh) and 8 s (5×5×5 k-mesh) on 4 vCPUs (AMD EPYC).", "r²SCAN single point with band energies, 7 runs (10 atoms): from 7 s (75 k-points, bands at 11 k-points) to 14 s (5×5×5 k-mesh, bands at 53 k-points) on 4 vCPUs (AMD EPYC), summing to 69 s.", "r²SCAN DFPT permittivity and Born charges with their ground state (10 atoms, 6×6×6 k-mesh, 10×10×10 non-uniform k-mesh for the field's response in a reduced basis): 6.4 min on 16 vCPUs (AMD EPYC).", "r²SCAN+SOC single point with band energies (10 atoms, 75 k-points, with a search for the band edges over many further k-points): 32 s on 16 vCPUs (AMD EPYC).", "Together these used 5.2 vCPU-hours."]}}